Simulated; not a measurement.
{"formula": "Sr2NpZrS6", "space_group": "P2_1/c", "property": "refractive index and optical absorption", "method": {"name": "r²SCAN+rVV10 by independent particles, moved to HSE06's gap, without excitons, local fields, phonons or spin–orbit coupling", "program": "dft", "known_error": "We have no test on magnets, and in our tests on 54 other crystals with direct gaps over 1.2 eV, it missed the refractive index measured below the gap by 3% on average."}, "notes": ["In a magnet one shift for all transitions is crude, and those within an ion's own shell, which colour many such crystals, are missing. With Np, spin–orbit coupling could lower the edge by anything from almost nothing to about 1.2 eV, and no value from this spectrum is corrected for that. If p, d or f levels of Np form a band edge, spin–orbit coupling mixes them, which can brighten a weak or forbidden transition, though not one that parity forbids, and can shrink the spread between polarisations. r²SCAN+rVV10 misplaces the f levels of Np, so the transitions from or to them are unreliable.", "Spin–orbit coupling, which is left out, splits a partly filled f shell, and may change the gap and this spectrum markedly.", "The onsets share the error of HSE06's gap. We have no test on such magnets, and in our tests on four magnetic dioxides of actinides HSE06 missed the measured gap by 0.3 eV on average.", "The remaining notes are on the crystal's structure and ground state.", "A partly filled 5f shell has several states in r²SCAN, and a calculation can end in one that is up to 0.1 eV per atom above the lowest, with another gap and another ranking of the magnetic orders.", "The ground state's moments on neptunium are the spins alone, without the orbital moments that spin–orbit coupling brings. The real moments on neptunium, and their order, may be quite different, or they may vanish.", "r²SCAN puts the filled 5f levels of neptunium too high and the empty ones too low, so the real gap may be much wider than r²SCAN's.", "With spin–orbit coupling a gap in r²SCAN+rVV10 is usually too narrow, so it needn't be nearer the real one than the gap without.", "r²SCAN+rVV10 can choose the wrong magnetic order, or give one to a crystal that really has none."], "caution": "The crystal's structure or ground state is in some doubt; see the notes after the results.", "structure": {"cell": {"a": 6.824, "b": 7.29, "c": 12.013, "beta": 124.12}, "sites": [["Sr", "4e", 0.278, 0.0811, 0.7512], ["Np", "2a", 0, 0, 0], ["Zr", "2d", 0.5, 0, 0.5], ["S", "4e", 0.1477, 0.029, 0.2562], ["S", "4e", 0.2498, 0.6894, 0.0551], ["S", "4e", 0.3726, 0.2005, 0.0565]], "relaxed_in": "r²SCAN+rVV10", "starting_structure": "a calculated one from the Alexandria database"}, "values": {"refractive_index_at_long_wavelengths": 2.5, "electronic_permittivity": 6.27, "refractive_index_at_589_nm": 2.71, "refractive_index_at_589_nm_by_polarisation": {"at 7° from a": 2.68, "nearly perpendicular to the ab plane": 2.72, "along b": 2.74}, "birefringence_at_long_wavelengths": 0.043, "birefringence_at_589_nm": 0.067, "abbe_number": null, "onset_of_direct_absorption_at_1_per_μm_eV": 2.63, "onset_above_band_gap_eV": 0.15, "onset_of_direct_absorption_at_10_per_μm_eV": 3.18, "direct_absorption_at_589_nm_per_μm": 0, "efficiency_of_an_ideal_solar_cell_0.5_μm_thick_by_direct_absorption_percent": 9.7}, "ground_state": {"method": "r²SCAN+rVV10", "program": "dft", "energy_above_hull_meV_per_atom": 24, "magnetic_order": "antiferromagnetic"}, "notes_on_the_results": {"notes": ["Every transition is moved up by 1.17 eV, which makes the least direct gap 2.52 eV, as in HSE06. The band gap in HSE06 is 2.48 eV, and without phonons nothing is absorbed between the two.", "The transition across r²SCAN+rVV10's least direct gap is forbidden or nearly so: its Kane energy 2|p|²/m is under 0.01 eV. The first transition at that point whose mean Kane energy is 1 eV or more lies 1.36 eV higher.", "Some polarisation reaches 1 per μm at 2.59 eV, and at 2.68 eV all of them do, a spread of 0.09 eV. The first polarisation lies at 61° from a and the last at 20° from c, 83° apart.", "Up to 10 eV, the mean ε₂, smoothed by 0.1 eV, has peaks of 1.2 at 2.8 eV, 8.1 at 4.8 eV, 5.1 at 6.4 eV and 6.2 at 7.6 eV.", "The mean index rises by 0.2588 from 656 to 486 nm, for an Abbe number of 6.6, which doesn't count, since the crystal absorbs at or near those wavelengths.", "Sunlight (AM1.5G) offers 6.4 mA/cm² above the band gap of 2.48 eV, of which a film 500 nm thick on a mirror, with no reflection at its front, absorbs 4.9. With only the radiative loss of a perfect absorber with that gap, a film's efficiency would be 9.7%.", "The remaining notes are on the crystal's structure and ground state.", "The ground state's band edges weren't searched for again with spin–orbit coupling, so its gap with that may be too wide."]}, "run_times": {"this_property": ["HSE06 single point with band energies, 2 runs (40 atoms, 9 k-points, bands at 8 k-points, spin-polarised): 29 to 30 min each on 32 vCPUs (Intel Xeon).", "PBEsol+U single point, 2 runs (40 atoms, 4 k-points, spin-polarised): 54 s to 5.3 min each on 4 vCPUs (Intel Xeon).", "PBEsol+U search for the lowest filling of the orbitals (40 atoms, 4 k-points, spin-polarised, light settings): 3.7 min on 16 vCPUs (Intel Xeon).", "r²SCAN+rVV10 single point with independent-particle optics, 2 runs (40 atoms, 45 k-points, spin-polarised): 5.5 min (1 k-point for the optics, 167 empty bands) and 50 min (288 empty bands, k·p interpolation between the k-points) on 16 vCPUs.", "Together these used 48 vCPU-hours."]}}